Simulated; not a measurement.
{"formula": "Ti3O3N2", "space_group": "Cm", "property": "lattice thermal conductivity", "of": {"temperature_K": 300}, "method": {"name": "the phonons' Boltzmann equation with three-phonon, four-phonon and isotope scattering, and wave-like tunnelling between branches, on forces from r²SCAN", "program": "The DFT code, phono3py 4.13 and FourPhonon 1.3, with our own scripts for the force constants", "known_error": "In our test of r²SCAN near 300 K on 44 crystals that are bonded in three dimensions, it lay typically 13% above single crystals' measured values and 50% above polycrystals', and one in ten was off by a factor of 2."}, "notes": ["The crystal is taken as perfectly ordered, and any mixing of its elements on one kind of site, as in a solid solution, would usually lower the conductivity, and greatly if their masses differ widely.", "The conductivity is a mean over directions, for the perfect lattice as it is at 0 K, whether or not that survives to this temperature.", "The force constants were fitted to the forces in 142 randomly displaced supercells, with Born charges found by perturbation theory with r²SCAN.", "The strongest bonds set the cubic forces' share, which says little of a loosely held atom.", "The carriers' medians are weighted by the heat that each mode carries, and that of the free path needn't be the product of the other two. These medians follow whichever modes still carry the heat, so more scattering can raise them.", "Branches are counted from the lowest at each wavevector.", "The phonons' mesh has 550 wavevectors, and a listed mode's share of the heat is that of all its equivalent wavevectors together. The modes nearest Γ also stand for the longer waves that the mesh misses, so their shares, and those of the lowest frequencies, depend on the mesh.", "Tunnelling between branches is in the conductivity, and is left out of the shares of the heat and of the medians.", "An element's sites are numbered in the order in which the structure lists them.", "Wavevectors q are in the reciprocal axes of the conventional cell.", "The remaining notes are on the crystal's structure and ground state.", "The gap in r²SCAN is typically 20 to 30% too narrow, by our tests."], "structure": {"cell": {"a": 9.694, "b": 3.821, "c": 9.836, "beta": 90.53}, "sites": [["Ti", "2a", 0, 0, 0], ["Ti", "2a", 0.0014, 0, 0.3748], ["Ti", "2a", 0.0543, 0, 0.6832], ["Ti", "2a", 0.6549, 0, 0.1916], ["Ti", "2a", 0.7138, 0, 0.4907], ["Ti", "2a", 0.7195, 0, 0.8739], ["O", "2a", 0.5389, 0, 0.0047], ["O", "2a", 0.6077, 0, 0.6855], ["O", "2a", 0.807, 0, 0.0492], ["O", "2a", 0.8089, 0, 0.3159], ["O", "2a", 0.8961, 0, 0.8117], ["O", "2a", 0.9017, 0, 0.5518], ["N", "2a", 0.0918, 0, 0.1791], ["N", "2a", 0.1591, 0, 0.8622], ["N", "2a", 0.1647, 0, 0.5137], ["N", "2a", 0.5487, 0, 0.3611]], "relaxed_in": "r²SCAN", "starting_structure": "a calculated one from the Alexandria database"}, "values": {"conductivity_W_per_m_K": 9.5, "conductivity_by_axis_W_per_m_K": {"a": 8.2, "b": 9.9, "c": 10}, "isotopically_pure_conductivity_W_per_m_K": 9.6, "conductivity_in_100_nm_grains_W_per_m_K": 5.7, "conductivity_by_axis_within_one_100_nm_grain_W_per_m_K": {"a": 4.7, "b": 6.4, "c": 6.1}, "frequency_below_which_heat_is_carried_in_100_nm_grains_cm-1": {"50%": 106, "90%": 290}, "percent_of_heat_by_the_lowest_three_branches_in_100_nm_grains": 65, "lattice_thermal_diffusivity_mm2_per_s": 3.6, "isochoric_heat_capacity_MJ_per_m3_K": 2.63, "heat_carriers": {"median_free_path_nm": 61, "median_speed_km_per_s": 4.4, "median_lifetime_ps": 10, "percent_of_heat_capacity_that_carries_half_the_heat": 0.48}, "frequency_below_which_heat_is_carried_cm-1": {"50%": 77, "90%": 226}, "percent_of_heat_by_frequency_cm-1": {"0 to 50": 26, "50 to 100": 39, "100 to 150": 19, "150 to 200": 3, "200 to 250": 4, "250 to 300": 3, "300 to 350": 2, "over 350": 3}, "percent_of_heat_by_branch": {"1": 34, "2": 27, "3": 19, "4": 4, "5": 3, "6": 0, "7 to 48": 14}, "modes_that_carry_the_most_heat": [{"branch": 2, "at": "q = (0, 0, 1/5)", "equivalent_wavevectors": 2, "frequency_cm-1": 38, "speed_km_per_s": 5.4, "lifetime_ps": 96, "percent_of_heat": 4.5}, {"branch": 1, "at": "q = (0, 1/11, 0)", "equivalent_wavevectors": 2, "frequency_cm-1": 26, "speed_km_per_s": 3.6, "lifetime_ps": 160, "percent_of_heat": 4.0}, {"branch": 1, "at": "q = (1/5, 0, 0)", "equivalent_wavevectors": 2, "frequency_cm-1": 25, "speed_km_per_s": 3.6, "lifetime_ps": 190, "percent_of_heat": 4.0}, {"branch": 3, "at": "q = (1/5, 0, 0)", "equivalent_wavevectors": 2, "frequency_cm-1": 62, "speed_km_per_s": 8.9, "lifetime_ps": 24, "percent_of_heat": 3.0}, {"branch": 2, "at": "q = (0, 1/11, 0)", "equivalent_wavevectors": 2, "frequency_cm-1": 43, "speed_km_per_s": 5.2, "lifetime_ps": 54, "percent_of_heat": 2.9}, {"branch": 1, "at": "q = (1/5, 0, 1/5)", "equivalent_wavevectors": 2, "frequency_cm-1": 45, "speed_km_per_s": 4.9, "lifetime_ps": 72, "percent_of_heat": 2.4}, {"branch": 1, "at": "q = (1/5, 0, −1/5)", "equivalent_wavevectors": 2, "frequency_cm-1": 45, "speed_km_per_s": 4.9, "lifetime_ps": 62, "percent_of_heat": 2.1}, {"branch": 3, "at": "q = (1/5, 1/11, 0)", "equivalent_wavevectors": 4, "frequency_cm-1": 91, "speed_km_per_s": 8.4, "lifetime_ps": 9.0, "percent_of_heat": 1.9}], "heat_capacity_weighted_anharmonic_linewidth_percent_of_frequency": 2.8, "cubic_forces_at_classical_thermal_displacements_percent_of_harmonic": 13, "four_phonon_percent_of_heat_carrying_phonons_scattering": 6, "tunnelling_percent_of_conductivity": 8}, "ground_state": {"method": "r²SCAN", "program": "dft", "energy_above_hull_meV_per_atom": 10, "magnetic_order": "none"}, "notes_on_the_results": {"notes": ["The conductivity would be 7% higher without four-phonon scattering, and unchanged in the relaxation-time approximation.", "Our own correction for the longest sound waves, which phono3py's mesh samples poorly, gives 16% of the conductivity.", "The grains' walls are taken to scatter every phonon. The conductivity in grains includes 0.77 W/(m K) of tunnelling, which was calculated again with the walls' scattering added to the modes' widths. The values by axis within one grain include tunnelling.", "Tunnelling isn't calculated again for the mean values without four-phonon scattering and with one isotope of each element, but is held at 0.77 W/(m K).", "By the fitted force constants, the lowest optical mode at Γ is 141 cm⁻¹, moving the atoms mostly along a, with 68% of its kinetic energy on Ti (19% on Ti2 and 18% on Ti6), 19% on O and 13% on N; and the lowest mode of the waves that double the cell, at q = (0, 0, 1/2), is 76 cm⁻¹, moving the atoms mostly along a, with 70% of its kinetic energy on Ti (23% on Ti5 and 18% on Ti3), 17% on O and 13% on N. A mode can be low because its atoms are heavy, so these shares needn't show which atom is held most loosely.", "A separate calculation of its harmonic spectrum, by frozen waves, found no imaginary mode at its own wavevectors."]}, "run_times": {"this_property": ["Drawing of randomly displaced supercells: 4 s on 4 vCPUs (AMD EPYC).", "r²SCAN single point, 146 runs: from 9 s (48 atoms, 16 k-points) to 48 s (80 atoms, 30 k-points) on 16 vCPUs, summing to 40 min.", "r²SCAN DFPT permittivity and Born charges with their ground state (16 atoms, 80 k-points, further k-points of its own for the field's response): 20 s on 16 vCPUs (AMD EPYC).", "phono3py and FourPhonon, phonon Boltzmann transport with three-phonon scattering and randomly sampled four-phonon processes, after a fit of force constants to given forces (16 atoms, 550 three-phonon q-points): 10 min on 16 vCPUs (AMD EPYC).", "Together these used 13 vCPU-hours."]}}